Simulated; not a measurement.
{"formula": "CoNi5Rh4", "space_group": "C2/m", "property": "relaxed structure and formation energy", "method": {"name": "r²SCAN", "program": "dft", "known_error": "On magnetic metals in our tests, it missed measured formation enthalpies by 0.08 eV per atom and volumes by 2% on average. Its competing phases and elements may have used any of our builds. Put on one zero, their energies agreed within 0.13 meV per atom in nine of ten, but about one magnetic run in fifty ended in another state."}, "notes": ["A learned potential took the relaxation's first steps, and DFT finished it. No distortion of lower symmetry was looked for, except any that an order of spins or orbitals brings, so the crystal may be unstable against one.", "The hull is built from a list of measured and predicted phases of these elements, in the same method. Most of those were relaxed by a learned potential and then loosely by DFT, which in a few left the potential's cell as it was.", "In our tests the cohesive energies of 22 transition metals missed by 0.4 eV per atom on average, and a compound carries its elements' errors in proportion.", "The states at the Fermi level are averaged over about 0.1 eV.", "A label such as Ni1 counts that element's sites, in the structure's order.", "The formation energy is relative to ferromagnetic fcc Co (lower in r²SCAN than its usual form), ferromagnetic fcc Ni and fcc Rh.", "Our list of phases has no other structure of this formula, so none was compared.", "r²SCAN puts the magnetic metals Cr, Fe and Co too low in energy beside many of their compounds, so one that has been made can seem unstable, most of all where that element is among its competing phases. In our tests, the formation energies of CoSb, Co₂P, Zr₂Co, HfCo₂, FeGe, FeSi and Cr₃Si lay about 0.1 to 0.2 eV per atom above measured ones, but those of Pt's alloys with Cr or Fe (CrPt₃, FePt, FePt₃ and Fe₃Pt) lay about as far below.", "The calculation leaves out spin–orbit coupling, which is strong on Rh, and can change or remove the moments, and with them the order and any gap.", "r²SCAN can give a metal moments that are too large, or that the real one lacks, and can choose the wrong order."], "structure": {"cell": {"a": 13.204, "b": 3.661, "c": 5.142, "beta": 102.67}, "sites": [["Co", "2a", 0, 0, 0], ["Ni", "2c", 0, 0, 0.5], ["Ni", "4i", 0.2003, 0, 0.5969], ["Ni", "4i", 0.4002, 0, 0.2079], ["Rh", "4i", 0.1983, 0, 0.097], ["Rh", "4i", 0.4043, 0, 0.6998]], "relaxed_in": "r²SCAN", "before_relaxation": {"source": "a calculated one from the Alexandria database", "space_group": "C2/m", "cell": {"a": 13.306, "b": 3.693, "c": 5.178, "beta": 102.23}, "sites": [["Co", "2a", 0, 0, 0], ["Ni", "2c", 0, 0, 0.5], ["Ni", "4i", 0.1996, 0, 0.6002], ["Ni", "4i", 0.4023, 0, 0.2016], ["Rh", "4i", 0.1988, 0, 0.1001], ["Rh", "4i", 0.4031, 0, 0.6954]]}}, "values": {"formation_energy_eV_per_atom": 0.014, "energy_above_hull_meV_per_atom": 21, "cohesive_energy_eV_per_atom": 4.96, "band_gap_eV": 0.0, "states_at_fermi_level_per_eV_per_atom": 0.87, "unenhanced_sommerfeld_coefficient_mJ_per_K2_per_mol_of_atoms": 2.05, "density_g_per_cm3": 10.46, "volume_Å3_per_atom": 12.12, "magnetic_order": "ferromagnetic", "kind_of_order_is_decided_in_this_method": true, "net_moment_μB_per_formula_unit": 9.93, "dimensions_of_bonding": 3, "is_polar": false, "nearest_neighbours_Å": {"Ni–Rh": 2.52, "Co–Rh": 2.54, "Ni–Ni": 2.54}, "neighbours": {"Co": "6 Rh (4 at 2.54 and 2 at 2.56 Å) and 6 Ni (2 at 2.57 and 4 at 2.62 Å) [cuboctahedron]", "Ni1": "6 Ni (4 at 2.54 and 2 at 2.58 Å), 4 Rh at 2.56 Å and 2 Co at 2.57 Å [cuboctahedron]", "Ni2": "7 Rh at 2.56 to 2.63 Å and 5 Ni (3 at 2.58 and 2 at 2.59 Å) [cuboctahedron]", "Ni3": "6 Rh at 2.52 to 2.63 Å, 4 Ni (2 at 2.54 and 2 at 2.59 Å) and 2 Co at 2.62 Å [cuboctahedron]", "Rh1": "1 Co at 2.56 Å, 7 Ni at 2.56 to 2.60 Å and 4 Rh (2 at 2.61 and 2 at 2.63 Å) [cuboctahedron]", "Rh2": "8 Ni at 2.52 to 2.63 Å, 2 Co at 2.54 Å and 2 Rh at 2.63 Å [cuboctahedron]"}, "shortest_distances_of_other_pairs_Å": {"Co–Co": 3.66}, "lowest_mixture_of_other_formulas": [{"formula": "Ni4Rh", "space_group": "I4/m", "share_of_atoms": 0.625, "formation_energy_eV_per_atom": -0.002, "structure_is_from": "Alexandria"}, {"formula": "Rh", "share_of_atoms": 0.189}, {"formula": "Co7Rh6", "space_group": "R-3m", "share_of_atoms": 0.186, "formation_energy_eV_per_atom": -0.029, "structure_is_from": "our own calculations"}], "energy_above_that_mixture_meV_per_atom": 21}, "run_times": {"relaxation_and_ground_state": ["The learned potential PET-OMat, first guess at the structure, which DFT may not use (10 atoms): 8 s on 4 vCPUs (Intel Xeon).", "r²SCAN single point, 2 runs (10 atoms): 16 s (80 k-points, spin-polarised) and 21 s (405 k-points, light settings) on 4 vCPUs (AMD EPYC).", "r²SCAN single point, 53 runs (spin-polarised): from 9 s (10 atoms, 405 k-points, light settings) to 93 s (20 atoms, 240 k-points, light settings) on 16 vCPUs, summing to 22 min.", "r²SCAN relaxation, 6 runs (spin-polarised): from 29 s (10 atoms, 360 k-points, 5 steps) to 2.1 min (20 atoms, 180 k-points, 10 steps) on 16 vCPUs (AMD EPYC), summing to 6.3 min.", "r²SCAN single point with band energies, 2 runs (10 atoms, 768 k-points, bands at 244 k-points, spin-polarised): 26 to 61 s each on 16 vCPUs.", "Together these used 7.9 vCPU-hours."]}}